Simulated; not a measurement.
{"formula": "C10H28Co2N2O18", "space_group": "P-1", "property": "Bader charges", "method": {"name": "r²SCAN+U+rVV10 (U = 2.3 eV on Co), with Bader's analysis of the density", "program": "our DFT code", "known_error": "In our tests on over 100 crystals, our DFT code's and VASP's mean charges of an element differed by 0.01 e in the median, and by about 0.3 e at most, in perchlorates, where our DFT code's match a calculation with all the electrons."}, "notes": ["Sites are numbered by element in the order of the structure's list, and are given only where an element's atoms differ by 0.05 e or more.", "A Bader charge is not an oxidation state: in a salt it's usually smaller, and in an alloy it also counts how the atoms share the space.", "Our own script averages the atoms' charges, and gives any maximum of the density on a bond between two like atoms of a non-metal or metalloid to those atoms.", "The remaining notes are on the crystal's structure and ground state.", "In our tests on oxides, the gap in r²SCAN with a U missed measured ones by 0.5 eV on average, and was about as often too wide as too narrow.", "r²SCAN+U+rVV10 can choose the wrong magnetic order, or give one to a crystal that really has none."], "caution": "The crystal's structure or ground state is in some doubt; see the notes after the results.", "values": {"mean_charges_e": {"N": -0.52, "H": 0.41, "Co": 1.47, "C": 0.84, "O": -1.21}, "charges_of_unlike_sites_e": {"H1": 0.12, "H2": 0.08, "H3": 0.64, "H4": 0.13, "H5": 0.11, "H6": 0.13, "H7": 0.12, "H8": 0.64, "H9": 0.63, "H10": 0.61, "H11": 0.63, "H12": 0.64, "H13": 0.63, "H14": 0.65, "C1": 0.25, "C2": 0.2, "C3": 1.76, "C4": 0.2, "C5": 1.78, "O1": -1.27, "O2": -1.27, "O3": -0.76, "O4": -1.28, "O5": -1.28, "O6": -1.22, "O7": -1.26, "O8": -1.28, "O9": -1.27}, "mean_basin_volumes_Å3": {"N": 6.4, "H": 3.2, "Co": 9.3, "C": 6.4, "O": 15.9}}, "structure": {"cell": {"a": 7.059, "b": 8.263, "c": 8.633, "alpha": 88.79, "beta": 94.66, "gamma": 108.99}, "sites": [["N", "2i", 0.05, 0.1906, 0.1373], ["H", "2i", 0.0414, 0.0126, 0.708], ["H", "2i", 0.0381, 0.1628, 0.8995], ["H", "2i", 0.077, 0.3936, 0.6273], ["H", "2i", 0.1415, 0.4438, 0.2147], ["H", "2i", 0.1555, 0.4193, 0.0145], ["H", "2i", 0.2246, 0.067, 0.273], ["H", "2i", 0.2285, 0.0957, 0.0038], ["H", "2i", 0.2491, 0.4245, 0.7621], ["H", "2i", 0.2674, 0.8021, 0.0589], ["H", "2i", 0.2949, 0.6929, 0.3863], ["H", "2i", 0.3711, 0.0306, 0.581], ["H", "2i", 0.4078, 0.7137, 0.1505], ["H", "2i", 0.4937, 0.6913, 0.4731], ["H", "2i", 0.5042, 0.0366, 0.7366], ["Co", "2i", 0.2544, 0.7158, 0.6927], ["C", "2i", 0.0722, 0.0914, -0.0006], ["C", "2i", 0.0902, 0.1012, 0.2842], ["C", "2i", 0.1146, 0.2027, 0.4336], ["C", "2i", 0.1891, 0.3729, 0.1294], ["C", "2i", 0.4144, 0.4055, 0.1589], ["O", "2i", 0.0053, 0.7159, 0.5466], ["O", "2i", 0.1264, 0.4536, 0.7276], ["O", "2i", 0.1467, 0.805, 0.8745], ["O", "2i", 0.2463, 0.1909, 0.5347], ["O", "2i", 0.337, 0.7976, 0.1615], ["O", "2i", 0.3479, 0.6467, 0.478], ["O", "2i", 0.4304, 0.9612, 0.6488], ["O", "2i", 0.4802, 0.2819, 0.1752], ["O", "2i", 0.4813, 0.4387, 0.833]], "relaxed_in": "r²SCAN+U+rVV10 (U = 2.3 eV on Co)", "starting_structure": "a measured one from the Crystallography Open Database"}, "ground_state": {"method": "r²SCAN+U+rVV10", "program": "our DFT code", "energy_above_hull_meV_per_atom": 164, "magnetic_order": "antiferromagnetic", "kind_of_order_is_decided_in_this_method": false}, "notes_on_the_results": {"notes": ["The remaining notes are on the crystal's structure and ground state.", "The lowest calculated mixture of competing phases rests on the fitted energy of Co, with which that metal's compounds are usually off by 0.1 eV for each of its atoms, and seldom by over 0.3. Alloys and other metal-rich compounds of Co are left out in r²SCAN+U+rVV10, and one of them might lower the mixture.", "The magnetic order is undecided, since the lowest states are too close to rank with confidence."]}, "run_times": {"this_property": ["Our DFT code, r²SCAN+U+rVV10 single point with Bader charges (60 atoms, 90 k-points, spin-polarised): 3.9 min on 16 vCPUs (AMD EPYC)."]}}